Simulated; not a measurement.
{"material": "amorphous Si₂N₂O", "defect": "B in place of Si", "method": "These results are calculated by density functional theory, in the hybrid HSE06 unless a key names another functional. The film is modelled by 6 periodic cells, with no surface, which were chosen from 32 for a low energy, a wide gap and few dangling bonds. First the learned potential PET-MAD-S 1.6 quenched 1 from the melt at about 60 K/ps, with springs to keep hot anions from pairing; learned NEP potentials quenched 5 from the melt at about 4 K/ps and a chosen density, with springs against gas molecules, and the learned PET-MAD-S 1.6 annealed those. r²SCAN then aged each by keeping whichever of over 100 local disturbances lowered it, and r²SCAN+rVV10 relaxed it to zero stress. Plain r²SCAN then relaxed its atoms once more. Each site is a random Si atom of a cell. The film only relaxes about the defect, and isn't melted or annealed with it, so an impurity that was there during growth may be bonded otherwise. Our plane-wave PAW DFT code relaxed each charge at fixed volume and spin, first in r²SCAN (500 eV) from distorted starts and from the neighbouring charges' structures, and then in HSE06 (450 eV) from the best of those, at the k-point (¼, ¼, ¼), with Γ too for the band edges. Spin–orbit coupling and zero-point motion are left out. Charged cells have Kumagai and Oba's correction, and vertical levels that of Gake et al., both in our own code, with the film's dielectric constants from perturbation theory in r²SCAN, at Γ in one to three of its cells.", "known_error": "In our tests, mostly on vacancies, H and main-group guests in oxides and nitrides, a site's thermodynamic level in HSE06 moved by 0.05 eV in VASP at the same structures (root mean square), by 0.2 in a cell four times as large, and by 0.2 with 60% more starts, which moved a mean of six sites by 0.1. Most hardly moved, and a few by 1 eV or more. Those starts moved HSE06's vertical levels by 0.4 eV, and formation energies in both HSE06 and r²SCAN by 0.2, apart from two sites in Si₃N₄. Where we compared them, HSE06's gaps of such cells lay from about 1.5 eV under measured ones (SiO₂ and AlN) to about 1 over (Nb₂O₅), so whether a level near an edge is in a real film's gap isn't settled.", "check_against_measurements": "We found no measured level of an identified defect in an amorphous nitride. In HSE06, eleven vertical levels in amorphous oxides were 0.9 eV from measured absorption, photoemission and detrapping energies (root mean square), which misses our bar of 0.6, though an absorption also has the attraction that these leave out. The error in a change was 1.2 eV, against 2.1 for predicting none. HSE06's thermodynamic levels in two silicate glasses failed against redox potentials in melts: under 80% of pairs were in order, and changes were worse than predicting none. A melt compensates each charge and these cells don't, and the errors follow the defect's charge, by about 1 eV for each unit.", "definitions": "A level is the Fermi level at which two relaxed charges are equal in energy, whatever barrier lies between them. A vertical level keeps the atoms of its first charge, and has no attraction between electron and hole. Each method's edges are its own highest filled and lowest empty levels of the same cell with nothing added. They can be tail states, and they and the film's own traps can lie on the miscoordinated atoms that a fast quench leaves. U is the level at which a charge gains an electron less that at which it loses one. It is given only at sites where every carrier is on or beside the defect, and the spin on the B changes in both steps with no bond between anions made or broken, so its mean needn't be the difference of the mean levels. A carrier counts as spread if under about half of it lies in a sphere of 15 atoms' volume. So small a cell can't hold a shallow, hydrogen-like state. A state with no unpaired electron is spin-restricted. Each method has its own state of each charge, which is the lowest that it found, except that one with a spread carrier has to be 0.7 eV lower to count, and one with a carrier trapped elsewhere 0.5 eV. Charges that weren't tried can be lower, as the film itself can trap further carriers. A bond is any contact within 0.45 Å of the covalent radii's sum that no third atom bridges at over 80°. Formation energies have the Fermi level at the method's own valence edge, and exchange atoms with α-rhombohedral B and Si. They leave out what the glass itself gained, where undoing the defect shows a gain. If the B held all the change, its formal valence would be the charge plus 4. An atom's spin or share is that in its Voronoi cell.", "charges_tried": ["0", "−1"], "site": "3 of 6", "place_angstrom": [2.27, 5.05, 0.65], "bonds_of_the_Si_that_was_there_in_r2scan": "O at 1.63, N at 1.72, N at 1.77, N at 1.78 Å", "the_host_cells_atoms_by_number_of_bonds_in_r2scan": {"N": {"2": 1, "3": 42, "4": 1}, "O": {"2": 22}, "Si": {"4": 44}}, "structure_before_relaxing_made_from_the_r2scan_host": {"lattice_angstrom": [[10.882, 0.043, 0.028], [0.043, 10.531, -0.112], [0.028, -0.112, 10.928]], "positions_angstrom": {"N1": [3.54, 1.75, 7.59], "N2": [4.37, 1.35, 4.31], "N3": [6.91, 5.54, 5.62], "N4": [8.77, 7.48, 9.7], "N5": [7.25, 0.51, 3.97], "N6": [9.35, 7.92, 1.51], "N7": [2.83, 6.59, 3.69], "N8": [6.58, 8.0, 3.61], "N9": [4.87, 3.47, 5.88], "N10": [1.33, 0.74, 10.61], "N11": [2.66, 8.43, 6.0], "N12": [3.5, 10.51, 1.54], "N13": [9.22, 5.3, 0.28], "N14": [0.47, 10.29, 5.78], "N15": [8.69, 10.05, 10.65], "N16": [6.85, 6.48, 1.31], "N17": [10.92, 7.11, 3.71], "N18": [3.89, 5.09, 1.37], "N19": [2.04, 6.16, 10.32], "N20": [1.95, 9.88, 8.11], "N21": [6.34, 1.31, 6.62], "N22": [5.47, 5.63, 9.98], "N23": [1.88, 7.98, 1.6], "N24": [10.77, 5.55, 8.6], "N25": [2.93, 4.0, 3.85], "N26": [4.69, 7.68, 1.34], "N27": [8.09, 1.67, 8.77], "N28": [4.8, 7.43, 5.56], "N29": [6.72, 2.89, 4.08], "N30": [7.58, 9.65, 8.17], "N31": [2.05, 2.85, 5.73], "N32": [10.25, -0.04, 8.55], "N33": [5.35, 5.42, 3.75], "N34": [8.02, 5.11, 8.52], "N35": [9.54, 5.86, 6.01], "N36": [0.86, 2.49, 1.92], "N37": [0.3, 8.65, 10.29], "N38": [3.69, 9.12, 3.49], "N39": [1.55, 3.73, 10.6], "N40": [7.3, 3.44, 10.73], "N41": [10.88, 4.27, 4.09], "N42": [4.73, 9.72, 7.41], "N43": [5.84, 3.13, 8.7], "N44": [8.96, 3.05, 2.29], "O45": [6.29, 0.71, 10.39], "O46": [0.34, 7.77, 7.07], "O47": [1.95, 0.72, 3.89], "O48": [6.03, 8.27, 9.91], "O49": [2.86, 8.91, 10.51], "O50": [10.34, 1.63, 4.09], "O51": [3.95, 7.26, 8.25], "O52": [1.28, 5.48, 6.0], "O53": [9.19, 1.22, 6.46], "O54": [0.64, 2.01, 7.7], "O55": [7.22, 1.41, 1.57], "O56": [8.78, 5.78, 3.1], "O57": [8.95, 8.87, 4.18], "O58": [8.04, 3.49, 6.53], "O59": [10.03, 2.57, 10.71], "O60": [1.28, 5.42, 1.89], "O61": [6.84, 9.31, 5.75], "O62": [6.55, 7.17, 7.9], "O63": [6.74, 9.43, 1.44], "O64": [3.84, 0.51, 9.84], "O65": [0.08, 9.72, 2.98], "O66": [2.2, 4.15, 8.12], "Si67": [9.97, 5.73, 4.25], "Si68": [1.35, 4.88, 9.32], "Si69": [1.69, 7.78, 10.83], "Si70": [1.44, 6.79, 2.74], "Si71": [4.1, 8.18, 6.9], "Si72": [7.39, 8.16, 8.93], "Si73": [6.05, 1.45, 4.75], "Si74": [6.26, 7.97, 1.94], "Si75": [8.14, 5.13, 6.73], "Si76": [8.88, 3.58, 0.58], "Si77": [10.57, 2.9, 3.01], "Si78": [2.83, 0.15, 0.1], "Si79": [5.19, 6.1, 0.76], "Si80": [2.08, 2.7, 7.38], "Si81": [3.43, 8.73, 1.81], "Si82": [6.05, 4.27, 4.82], "Si83": [6.04, 6.73, 4.68], "Si84": [7.97, 2.02, 7.12], "Si85": [0.76, 10.09, 9.39], "Si86": [3.78, 5.25, 3.12], "Si87": [1.28, 9.05, 6.69], "Si88": [0.08, 6.16, 6.92], "Si89": [3.43, 7.88, 4.6], "Si90": [3.47, 0.17, 8.29], "Si91": [5.33, 7.04, 9.05], "Si92": [7.73, 2.02, 2.98], "Si93": [10.62, 0.82, 7.11], "Si94": [6.78, 2.12, 9.77], "Si95": [1.5, 4.24, 4.89], "Si96": [6.36, 10.09, 7.05], "Si97": [6.67, 4.49, 9.46], "Si98": [7.17, 0.12, 0.64], "Si99": [3.39, 0.25, 3.37], "Si100": [0.43, 0.3, 4.22], "Si101": [3.54, 2.79, 4.89], "Si102": [10.03, 8.44, 3.06], "Si103": [8.55, 6.32, 1.54], "Si104": [0.7, 2.42, 0.31], "Si105": [5.05, 2.54, 7.3], "Si106": [9.27, 5.8, 9.52], "Si107": [8.68, 0.1, 9.11], "Si108": [9.56, 8.53, 10.86], "Si109": [7.42, 9.37, 4.25], "B110": [2.27, 5.05, 0.65]}}, "gap_in_hse06_ev": 4.23, "gap_in_r2scan_ev": 3.28, "levels": [{"charges": "0/−1", "above_valence_edge_in_hse06_ev": 0.73, "below_conduction_edge_in_hse06_ev": 3.51, "above_valence_edge_in_r2scan_ev": 0.18, "notes_on_hse06": ["Here a carrier lies mainly on the film's atoms beyond the defect's first neighbours at charge 0, in a trap that the film has anyway or that the defect made."]}], "states_in_hse06": [{"charge": "0", "unpaired_electrons": 1, "carriers": "some trapped elsewhere in the film", "lowest_of_the_charges_tried_at_fermi_levels": "below 0.73 eV", "formation_energy_in_r2scan_ev": 2.12, "bonds_of_the_added_B": "O at 1.34, N at 1.45, N at 1.47 Å", "atoms_with_most_spin": [{"atom": "N19", "spin": 0.8, "from_the_added_atom_angstrom": 3.2, "bonds": "Si at 1.69, Si at 1.69 Å"}], "other_minima": [{"uncorrected_energy_over_this_in_hse06_ev": 0.23, "unpaired_electrons": 1}], "unpaired_electrons_tried_in_either_method": [1], "starts": {"HSE06": 4, "r²SCAN": 10}, "largest_force_ev_per_angstrom": 0.017, "relaxed_positions_of_atoms_that_moved_over_0.15_angstrom": {"N18": [4.17, 4.93, 1.42], "N19": [1.87, 6.38, 10.0], "N36": [0.75, 2.92, 1.8], "N39": [1.23, 3.79, 10.68], "O59": [9.83, 2.39, 10.78], "O60": [1.16, 5.39, 1.78], "O66": [2.19, 4.07, 8.28], "Si77": [10.48, 3.01, 3.08], "Si104": [0.53, 2.35, 0.17], "B110": [1.14, 4.19, 1.17]}}, {"charge": "−1", "unpaired_electrons": 0, "lowest_of_the_charges_tried_at_fermi_levels": "above 0.73 eV", "formation_energy_in_r2scan_ev": 2.3, "correction_included_in_hse06_ev": 0.32, "bonds_of_the_added_B": "O at 1.34, N at 1.44, N at 1.48 Å", "unpaired_electrons_tried_in_either_method": [0], "starts": {"HSE06": 1, "r²SCAN": 7}, "largest_force_ev_per_angstrom": 0.013, "relaxed_positions_of_atoms_that_moved_over_0.15_angstrom": {"N18": [4.21, 4.89, 1.44], "N19": [2.04, 6.38, 9.99], "N36": [0.75, 2.92, 1.78], "N39": [1.21, 3.81, 10.67], "O59": [9.83, 2.39, 10.78], "O60": [1.16, 5.38, 1.8], "O66": [2.2, 4.09, 8.29], "Si68": [1.4, 5.0, 9.43], "Si104": [0.54, 2.38, 0.15], "B110": [1.14, 4.2, 1.16]}}]}